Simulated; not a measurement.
{"formula": "ScRh2Ge", "space_group": "I4/mmm", "property": "surface energy and work function", "of": {"face": "(1 1 2)", "termination": "ScRh2Ge, with ScRh2Ge at 2.23 Å beneath it as cut"}, "method": {"name": "r²SCAN on a slab", "program": "dft", "known_error": "In our r²SCAN tests, work functions were 0.2 eV too low on average and up to 0.7 (37 faces of 16 crystals), and five elements' mean surface energies within 21% of measurement; compounds' are untested."}, "notes": ["The surface stress is rough: in our test on one face of a metal, it went from 0.8 to 1.9 N/m with the mesh and the thickness.", "The cut breaks 15.0 Rh–Ge (2.70 Å), 15.0 Sc–Rh (2.70 Å), 7.5 Rh–Rh (2.95 Å) and 7.5 Sc–Ge (2.95 Å) bonds per nm², for the two new faces together.", "The slab is bare and stoichiometric. A learned potential (PET-OMat) chose its cut and starting positions, from which r²SCAN relaxed it. A reconstruction may have been missed, and no other thickness was tried."], "caution": "The crystal's structure or ground state is in some doubt; see the notes after the results.", "structure": {"cell": {"a": 4.169, "c": 6.845}, "sites": [["Sc", "2a", 0, 0, 0], ["Rh", "4d", 0, 0.5, 0.25], ["Ge", "2b", 0, 0, 0.5]], "relaxed_in": "r²SCAN", "starting_structure": "a calculated one from the Alexandria database", "slab": {"atoms": 28, "thickness_A": 15.6, "surface_cell": {"a": 4.52, "b": 5.9, "gamma": 90.0}}}, "values": {"surface_energy_J_per_m2": 1.33, "work_function_eV": 4.03, "tensile_surface_stress_averaged_over_directions_N_per_m": 2.5, "outer_atoms_move_out_from_slab_middle_A": {"Rh": -0.2, "Sc": 0.11, "Ge": -0.02}}, "ground_state": {"method": "r²SCAN", "program": "dft", "energy_above_hull_meV_per_atom": 19, "magnetic_order": "none"}, "notes_on_the_results": {"notes": ["The remaining notes are on the crystal's structure and ground state.", "Learned potentials relaxed some other structures of this formula and put them higher, and DFT didn't calculate them, so one may still be lower."]}, "run_times": {"this_property": ["The learned potential PET-OMat, first guess at the structure, which DFT may not use (4 atoms): 9 s on 4 vCPUs (AMD EPYC).", "The learned potential PET-OMat, screening and relaxations of candidate slabs, 3 runs (at most 112 atoms): from 27 s (1 face) to 2.0 min (13 faces) on 16 vCPUs (AMD EPYC), summing to 2.9 min.", "r²SCAN relaxation in a fixed cell, 7 runs (cell with vacuum): from 25 s (20 atoms, 81 k-points, 5 steps) to 63 s (40 atoms, 49 k-points, 4 steps) on 16 vCPUs (Intel Xeon), summing to 5.5 min.", "r²SCAN single point, 10 runs: from 31 s (20 atoms, 169 k-points, cell with vacuum) to 93 s (40 atoms, 100 k-points, cell with vacuum) on 16 vCPUs (Intel Xeon), summing to 10 min.", "r²SCAN single point, 3 runs (4 atoms): from 38 s to 66 s (both of those: 3,211 k-points) on 4 vCPUs (Intel Xeon), summing to 2.5 min.", "Together these used 5.2 vCPU-hours.", "These runs were for 7 cuts of its faces together."]}}